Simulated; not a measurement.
{"formula": "Rb2Mo(IO3)6", "space_group": "R-3", "property": "magnetic ordering temperature, exchange couplings and magnons", "method": {"name": "r²SCAN fit to collinear orders' energies, with a classical Monte Carlo", "program": "The DFT code and UppASD 6.0.2", "known_error": "On insulators in our tests, it came within a quarter of the measured ordering temperature for 8 of 17, and was mostly too high."}, "notes": ["The couplings are from the energies of collinear orders, with the relaxed crystal held. 6 runs were made, in cells of up to 54 atoms. The k-meshes have 24 to 27 points.", "The magnons are from linear spin-wave theory without anisotropy.", "The Curie–Weiss temperature is much rougher than an ordering temperature, and can have the wrong sign where couplings compete.", "A coupling's neighbours are the number of such pairs that an atom of its first site has, on average.", "With the same couplings, quantum spins S would have mean-field and Curie–Weiss temperatures (S + 1)/S times as large as these classical ones.", "The values leave out spin–orbit coupling.", "The remaining notes are on the crystal's structure and ground state.", "r²SCAN can choose the wrong magnetic order, or give one to a crystal that really has none."], "caution": "The crystal's structure or ground state is in some doubt; see the notes after the results.", "structure": {"cell": {"a": 11.508, "c": 11.505}, "sites": [["Rb", "6c", 0, 0, 0.3329], ["Mo", "3a", 0, 0, 0], ["I", "18f", 0.0182, 0.4063, 0.7772], ["O", "18f", 0.0467, 0.5739, 0.3599], ["O", "18f", 0.0663, 0.5413, 0.122], ["O", "18f", 0.074, 0.1612, 0.1048]], "relaxed_in": "r²SCAN", "starting_structure": "a measured one from the Crystallography Open Database"}, "values": {"neel_temperature_K": 20, "mean_field_temperature_K": 28, "curie_weiss_temperature_K": -28, "model_keeps_the_order": true, "magnon_bandwidth_meV": 7.3, "fastest_magnon_speed_km_per_s": 5.2, "slowest_magnon_speed_km_per_s": 4.2, "mean_spins_with_what_they_induce_μB": {"Mo": 2.0}, "chief_couplings": [{"pair": "Mo–Mo", "distance_Å": 7.67, "neighbours": 6, "spins": "opposed", "J_meV": -1.21}]}, "ground_state": {"method": "r²SCAN", "program": "dft", "energy_above_hull_meV_per_atom": 57, "magnetic_order": "antiferromagnetic"}, "notes_on_the_results": {"notes": ["They are fitted to E = −Σ J e·e over pairs of unit vectors, so a positive J favours parallel spins. There is 1 coupling, out to 7.7 Å, which takes in those of longer bonds. The fit misses the energies by 0.00 meV per spin, where those energies span 7.3 meV per spin.", "All of one atom's couplings add up to: Mo +7.28 meV. In such a sum each counts as positive where it favours this order. In the model, parallel spins lie 7.3 meV per spin above this order, with the structure held.", "In the model this order is stable against every small turn, so no spiral, canting or other order lies lower.", "The remaining notes are on the crystal's structure and ground state.", "Without a U, the gap in r²SCAN of a compound with moments on an open d shell can be several times too narrow."]}, "run_times": {"this_property": ["r²SCAN single point, 6 runs (54 atoms, spin-polarised): from 13 s (3×3×3 k-mesh) to 46 s (24 k-points) on 16 vCPUs (AMD EPYC), summing to 3.0 min.", "UppASD, classical Heisenberg Monte Carlo temperature scan with the model's ground state and spin waves (2 spins and 6 couplings per cell, supercells of some thousands of spins): 19 s on 16 vCPUs (AMD EPYC).", "Together these used 53 vCPU-minutes."]}}